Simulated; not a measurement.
{"formula": "KSr2NpBr8", "space_group": "P2/m", "property": "effective masses", "method": {"name": "r²SCAN+rVV10 without spin–orbit coupling or phonons, as the bare bands' conductivity masses, averaged over each edge's carriers at 300 K", "program": "The DFT code and BoltzTraP2 26.3.1"}, "notes": ["A carrier's mass is the harmonic mean over directions.", "The distance to the next band is the least at one k-point, among the states within 0.1 eV of the edge.", "A density-of-states mass is that of one band with both spins which would hold as many carriers.", "The moments are held in their order, which a real crystal may have lost at 300 K. Another order, even of nearly the same energy, can halve or double a heavy mass.", "Values are capped at 50 mₑ. A heavier mass is only rough, and the interpolation's noise can make it far too light.", "In reality an actinide's 5f bands are much changed by spin–orbit coupling and by correlation, which are left out, so the figures for any edge that is made of them are only a rough guide.", "Coordinates of k are in the reciprocal axes of the conventional cell.", "The remaining notes are on the crystal's structure and ground state.", "A partly filled 5f shell has several states in r²SCAN, and a calculation can end in one that is up to 0.1 eV per atom above the lowest, with another gap and another ranking of the magnetic orders.", "The ground state's moments on neptunium are the spins alone, without the orbital moments that spin–orbit coupling brings. The real moments on neptunium, and their order, may be quite different, or they may vanish.", "r²SCAN puts the filled 5f levels of neptunium too high and the empty ones too low, so the real gap may be much wider than r²SCAN's, as it was by 1.5 to 2 eV in our tests of three dioxides.", "With spin–orbit coupling a gap in r²SCAN+rVV10 is usually too narrow, so it needn't be nearer the real one than the gap without.", "r²SCAN+rVV10 can choose the wrong magnetic order, or give one to a crystal that really has none."], "caution": "Some of these results are doubtful; see the notes after them.", "values": {"electron_mass_mₑ": "over 50", "electron_masses_by_direction_mₑ": {"at 12° from [101]": "over 50", "at 13° from [10−1]": "over 50", "along b": "over 50"}, "electron_density_of_states_mass_mₑ": 17, "effective_density_of_conduction_states_at_300_K_per_cm3": 1.8e+21, "conduction_bottom_at": "zone-boundary point k = (0, 0.5, 0.5)", "distance_to_the_next_conduction_band_of_its_spin_eV": 0.1, "distance_to_the_conduction_bottom_of_the_other_spin_eV": 0.79, "hole_mass_mₑ": 25, "hole_masses_by_direction_mₑ": {"at 17° from a": 11, "at 17° from the normal to the ab plane": 34, "along b": "over 50"}, "hole_density_of_states_mass_mₑ": 7.2, "effective_density_of_valence_states_at_300_K_per_cm3": 4.9e+20, "valence_top_at": "Γ", "distance_to_the_next_valence_band_of_its_spin_eV": 0.05, "distance_to_the_valence_top_of_the_other_spin_eV": 1.68}, "structure": {"cell": {"a": 6.89, "b": 9.252, "c": 7.001, "beta": 90.14}, "sites": [["K", "1a", 0, 0, 0], ["Sr", "2l", 0.5, 0.2458, 0.5], ["Np", "1b", 0, 0.5, 0], ["Br", "2m", 0.2535, 0, 0.3702], ["Br", "2n", 0.2458, 0.5, 0.3452], ["Br", "4o", 0.252, 0.2768, 0.8572]], "relaxed_in": "r²SCAN+rVV10", "starting_structure": "a calculated one from the Alexandria database"}, "ground_state": {"method": "r²SCAN+rVV10", "program": "dft", "energy_above_hull_meV_per_atom": 81, "magnetic_order": "ferromagnetic", "kind_of_order_is_decided_in_this_method": false}, "notes_on_the_results": {"notes": ["Electrons, whose edge lies at the zone-boundary point k = (0, 0.5, 0.5): 270 mₑ at 12° from [101], 1300 at 13° from [10−1] and 2600 along b, with a harmonic mean of 610. Their density-of-states mass, that of one band with both spins which would hold as many carriers as all their valleys do, is 16.9 mₑ. At the edge's own wavevector, the next band of its spin lies 0.11 eV higher. Among the states within 0.1 eV of the edge, that vertical distance falls to about 0.10 eV. The other spin's edge lies about 0.79 eV higher.", "Holes, whose edge lies at Γ: 11.2 mₑ at 17° from a, 34.3 at 17° from the normal to the ab plane and 4900 along b, with a harmonic mean of 25.3. Their density-of-states mass, that of one band with both spins which would hold as many carriers as all their valleys do, is 7.25 mₑ. At the edge's own wavevector, the next band of its spin lies 0.18 eV lower. Among the states within 0.1 eV of the edge, that vertical distance falls to about 0.05 eV. The other spin's edge lies about 1.68 eV lower.", "The gap of these bands, 1.90 eV, is well under HSE06's, 3.78, so their edges may be other states than the real ones, or have other shapes.", "The remaining notes are on the crystal's structure and ground state.", "The magnetic order is undecided, since the lowest states are too close to rank with confidence."], "on_the_method": {"known_error": "We have no test on magnets or on bands as narrow as its electrons' and holes', whose masses depend strongly on the functional, and whose real carriers often hop as small polarons."}}, "run_times": {"this_property": ["r²SCAN+rVV10 single point with band energies, 4 runs (12 atoms, 96 k-points, spin-polarised): from 1.8 min (bands at 40 k-points) to 6.2 min (bands at 320 k-points) on 16 vCPUs (Intel Xeon), summing to 16 min.", "BoltzTraP2, band interpolation and Boltzmann transport (12 atoms, 7 bands, 82 irreducible k-points): 5 s on 4 vCPUs (AMD EPYC).", "Together these used 4.3 vCPU-hours."]}}